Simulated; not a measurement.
{"formula": "Ta2S3", "space_group": "P2_1/m", "property": "plasma frequency and Fermi velocity", "method": {"name": "r²SCAN", "program": "The DFT code and BoltzTraP2 26.3.1", "known_error": "In our tests on 28 metals, its plasma frequencies missed the measured ones by 13% in the median and were mostly too high, most of all in the magnets Fe and FeSn, at 1.7 and 2.6 times the measured."}, "notes": ["BoltzTraP2 interpolated the bands from 6474 irreducible k-points. The sums over the Fermi surface are at 300 K, without spin–orbit coupling. The plasma frequency is Drude's, unscreened. All electrons are taken to have one mean free path λ, which isn't calculated. Correlations that make electrons heavier are left out."], "values": {"plasma_frequency_eV": 2.31, "rms_fermi_velocity_1e5_m_per_s": 2.77, "resistivity_times_mean_free_path_1e-16_ohm_m2": 29.7, "lowest_plasma_frequency_eV": 1.18, "highest_plasma_frequency_eV": 3.22, "resistivity_times_mean_free_path_along_best_axis_1e-16_ohm_m2": 17.1, "resistivity_times_mean_free_path_along_worst_axis_1e-16_ohm_m2": 76.8}, "structure": {"cell": {"a": 6.217, "b": 3.326, "c": 8.853, "beta": 102.96}, "sites": [["Ta", "2e", 0.1191, 0.25, 0.1373], ["Ta", "2e", 0.3159, 0.25, 0.5072], ["S", "2e", 0.5212, 0.25, 0.3002], ["S", "2e", 0.736, 0.25, 0.0137], ["S", "2e", 0.9648, 0.25, 0.6556]], "relaxed_in": "r²SCAN", "starting_structure": "a calculated one, made by putting other elements into a structure from the Materials Project or the Crystallography Open Database and relaxing it with the learned potential PET-OMat"}, "ground_state": {"method": "r²SCAN", "program": "dft", "energy_above_hull_meV_per_atom": 64, "magnetic_order": "none"}, "notes_on_the_results": {"notes": ["The plasma frequency is 3.22 eV along b, 2.04 at 6° from [101] and 1.18 at 14° from [10−1], with a root mean square of 2.31. On their own k-mesh, these sums have 0.47 states per eV and atom at the Fermi level.", "The resistivity times λ is 17.1 × 10⁻¹⁶ Ω m² along b, 34.1 at 13° from [101] and 76.8 at 8° from [10−1], with a harmonic mean of 29.7.", "The remaining notes are on the crystal's structure and ground state.", "The crystal lies 64 meV per atom above another structure of this formula, one built by analogy with a form of Ta₃NbS₆, in space group P6_322."]}, "run_times": {"this_property": ["r²SCAN single point with band energies, 9 runs (10 atoms, 280 k-points): from 22 s (bands at 320 k-points) to 2.0 min (bands at 1,141 k-points) on 4 vCPUs, summing to 9.5 min.", "r²SCAN single point with band energies, 4 runs (10 atoms, 280 k-points): from 19 s (bands at 1,618 k-points) to 29 s (bands at 1,619 k-points) on 16 vCPUs, summing to 95 s.", "BoltzTraP2, band interpolation and Boltzmann transport, 4 runs (10 atoms, 5 bands): from 3 s (116 irreducible k-points) to 26 s (2,282 irreducible k-points) on 4 vCPUs (Intel Xeon), summing to 36 s.", "BoltzTraP2, band interpolation and Boltzmann transport (10 atoms, 5 bands, 6,474 irreducible k-points): 1.8 min on 32 vCPUs (Intel Xeon).", "Together these used 2.1 vCPU-hours."]}}